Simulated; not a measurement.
{"formula": "Ag4Au5In", "space_group": "P4/mmm", "property": "plasma frequency and Fermi velocity", "method": {"name": "r²SCAN", "program": "The DFT code and BoltzTraP2 26.3.1", "known_error": "In our tests on 28 metals, its plasma frequencies missed the measured ones by 13% in the median and were mostly too high, most of all in the magnets Fe and FeSn, at 1.7 and 2.6 times the measured."}, "notes": ["BoltzTraP2 interpolated the bands from 1890 irreducible k-points. The sums over the Fermi surface are at 300 K, without spin–orbit coupling. The plasma frequency is Drude's, unscreened. All electrons are taken to have one mean free path λ, which isn't calculated. Correlations that make electrons heavier are left out."], "structure": {"cell": {"a": 3.532, "c": 14.484}, "sites": [["Ag", "2g", 0, 0, 0.0984], ["Ag", "2g", 0, 0, 0.2955], ["Au", "1c", 0.5, 0.5, 0], ["Au", "2h", 0.5, 0.5, 0.1966], ["Au", "2h", 0.5, 0.5, 0.396], ["In", "1b", 0, 0, 0.5]], "relaxed_in": "r²SCAN", "starting_structure": "a calculated one from the Alexandria database"}, "values": {"plasma_frequency_eV": 7.67, "rms_fermi_velocity_1e5_m_per_s": 11.5, "resistivity_times_mean_free_path_1e-16_ohm_m2": 10.3, "lowest_plasma_frequency_eV": 7.65, "highest_plasma_frequency_eV": 7.68, "resistivity_times_mean_free_path_along_best_axis_1e-16_ohm_m2": 10.2, "resistivity_times_mean_free_path_along_worst_axis_1e-16_ohm_m2": 10.6}, "ground_state": {"method": "r²SCAN", "program": "dft", "energy_above_hull_meV_per_atom": 46, "magnetic_order": "none"}, "notes_on_the_results": {"notes": ["The plasma frequency is 7.68 eV in the ab plane and 7.65 along c, with a root mean square of 7.67. On their own k-mesh, these sums have 0.31 states per eV and atom at the Fermi level.", "The resistivity times λ is 10.2 × 10⁻¹⁶ Ω m² in the ab plane and 10.6 along c, with a harmonic mean of 10.3."]}, "run_times": {"this_property": ["r²SCAN single point with band energies (10 atoms, 256 k-points, bands at 56 k-points): 37 s on 4 vCPUs (Intel Xeon).", "r²SCAN single point with band energies, 10 runs (10 atoms, 256 k-points): from 6 s (bands at 128 k-points) to 39 s (bands at 630 k-points) on 16 vCPUs, summing to 3.8 min.", "BoltzTraP2, band interpolation and Boltzmann transport, 5 runs (10 atoms): from 14 s (8 bands, 304 irreducible k-points) to 45 s (8 bands, 1,890 irreducible k-points) on 4 vCPUs (AMD EPYC), summing to 1.8 min.", "Together these used 71 vCPU-minutes."]}}